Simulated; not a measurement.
{"formula": "Sn4OF6", "space_group": "P2_12_12_1", "property": "piezoelectric response", "method": {"name": "r²SCAN, from the Berry phases and stresses of strained cells, the Born charges and the vibrations at Γ, at 0 K", "program": "dft", "known_error": "In our tests of r²SCAN on three crystals like wurtzite, d₃₃ was 2 to 20% from the measured one, and a soft crystal's coefficients, or those whose electrons' and atoms' parts largely cancel, can be much further off."}, "notes": ["The coefficients are the independent ones of one domain, in Voigt's notation, with x along a and y in the plane of a and b. e is for a held strain, and d for a free crystal. Both change sign in the inverted crystal.", "The values leave out spin–orbit coupling.", "The remaining notes are on the crystal's structure and ground state.", "The gap of a halide in r²SCAN is typically 25 to 35% too narrow, by our tests."], "values": {"largest_longitudinal_e_C_per_m2": 0.14, "largest_longitudinal_d_pC_per_N": 7.0, "largest_shear_d_pC_per_N": 22.1, "size_of_hydrostatic_d_pC_per_N": 0.0, "largest_longitudinal_g_mV_m_per_N": 64.2, "largest_thickness_coupling_k2_percent": 0.7, "largest_shear_thickness_coupling_k2_percent": 2.2, "largest_clamped_film_e31f_C_per_m2": 0.24, "largest_harvesting_figure_GPa": 0.41, "e_C_per_m2": {"e14": -0.08, "e25": -0.06, "e36": -0.24}, "d_pC_per_N": {"d14": -10.9, "d25": -3.3, "d36": -22.1}, "elastic_constants_GPa": {"C11": 26.2, "C12": 10.7, "C13": 7.6, "C22": 21.3, "C23": 4.1, "C33": 27.6, "C44": 7.3, "C55": 16.9, "C66": 10.7}}, "structure": {"cell": {"a": 4.944, "b": 10.813, "c": 16.081}, "sites": [["Sn", "4a", 0.0374, 0.0288, 0.1911], ["Sn", "4a", 0.0357, 0.7004, 0.681], ["Sn", "4a", 0.0367, 0.9118, 0.5138], ["Sn", "4a", 0.1404, 0.3064, 0.5912], ["O", "4a", 0.1652, 0.8685, 0.6332], ["F", "4a", 0.1326, 0.7879, 0.7954], ["F", "4a", 0.1481, 0.2373, 0.9662], ["F", "4a", 0.1507, 0.5261, 0.4255], ["F", "4a", 0.153, 0.7205, 0.2978], ["F", "4a", 0.1988, 0.1209, 0.6194], ["F", "4a", 0.2284, 0.7641, 0.9644]], "relaxed_in": "r²SCAN", "starting_structure": "a calculated one from the Materials Project"}, "ground_state": {"method": "r²SCAN", "program": "dft", "energy_above_hull_meV_per_atom": 0, "magnetic_order": "none"}, "notes_on_the_results": {"notes": ["The longitudinal e is largest in size along (x, y, z) = (0.58, 0.58, 0.58), at −0.14 C/m². Of that, 0.00 comes from the electrons with the atoms held, and −0.14 from the atoms' shifts.", "A plate's most nearly longitudinal thickness vibration has a coupling k² of up to 0.7%, with the plate's normal along (x, y, z) = (0.47, 0.69, 0.55). Along it, the static permittivity with the cell held is 11.9, and the stiffness against stretching is 26 GPa. A shear thickness vibration's k² is up to 2.2%, with the normal along (x, y, z) = (0.70, 0.00, 0.71). Its motion is along (x, y, z) = (0.00, 1.00, 0.00), with an e of 0.16 C/m² in size and a stiffness at zero field of 9.0 GPa. The static permittivity along that normal is 13.7.", "In a film that its substrate holds in the plane, the transverse coefficient e₃₁,f, which is the charge on its faces for a stretch in the plane, is up to 0.24 C/m² in size, with the film's normal along c. With that normal, e₃₁,f is −0.24 C/m² for a stretch along (x, y, z) = (0.71, 0.71, 0.00), against +0.24 for one across that. Of the −0.24, 0.00 comes from the electrons with the atoms held, and −0.24 from the atoms' shifts, to which the vibration at 70 cm⁻¹ (67% Sn and 32% F, by kinetic energy) gives −0.18. The harvesting figure e₃₁,f²/ε is up to 0.41 GPa, with the normal along (x, y, z) = (0.21, 0.30, 0.93), where e₃₁,f is 0.23 C/m² in size and the film's relative permittivity is 15.3.", "In size, the largest longitudinal d is 7.0 pC/N, along (x, y, z) = (0.58, 0.58, 0.58). The largest voltage coefficient g of a plate with electrodes on its faces, which is d over the free crystal's permittivity, both along its normal, is 64.2 mV m/N, along (x, y, z) = (0.60, 0.60, 0.52). The largest shear coefficient of any cut is 22.1 pC/N in size, with the field along c, and the shear in the plane normal to the field. The crystal isn't polar, so an equal pressure on all sides gives no polarisation."]}, "run_times": {"this_property": ["r²SCAN DFPT Γ-point phonons, permittivity and Born charges with their ground state (44 atoms, 16 k-points, further k-points of its own for the field's response): 4.4 min on 16 vCPUs (AMD EPYC).", "r²SCAN single point with Berry-phase polarisation, 7 runs (44 atoms, 30 k-points): 22 to 29 s each on 16 vCPUs (AMD EPYC), summing to 2.9 min.", "Together these used 2.0 vCPU-hours."]}}